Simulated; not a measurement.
{"formula": "Pd2Cu4Au3", "space_group": "C2/m", "property": "orbital make-up of the electronic states", "method": {"name": "r²SCAN, with Löwdin's projections of the states", "program": "our DFT code", "known_error": "In our tests on 61 crystals, our DFT code and VASP agreed within 0.05 eV on a centre and 1 point on a share nine times in ten, but another choice of orbitals often changes a share by 10 to 60% of itself, and typically moves a centre by 0.1 eV, or by 0.3 for an early metal's d and 0.7 for a metal's p."}, "notes": ["Our DFT code projects the states on free atoms' orbitals, made orthogonal by Löwdin's method, and our own script averages over energy, so counts and shares are approximate.", "A shell's centre is the mean energy of the middle 80% of its filled states, over all its element's atoms, and its marks are the means around their 10% and 90% points. Its count includes its share of the bonds, so a formally empty shell has one too.", "Energies are from the Fermi level, and states are counted down to −12 eV. A shell may have gaps between its marks, so its centre is a mean and needn't be a level. Weight in a distant band can pull a mark far out, and the centre too.", "Densities of states are of both spins, and are converged to about 5%, except beside narrow peaks and in dips. Those at the Fermi level are averaged over about 0.1 eV, so beside a steep edge they take in its tail.", "These states are calculated without spin–orbit coupling, which would split Au 5d."], "caution": "Some of these results are doubtful; see the notes after them.", "structure": {"cell": {"a": 8.251, "b": 3.973, "c": 8.08, "beta": 103.18}, "sites": [["Pd", "4i", 0.3352, 0, 0.784], ["Cu", "4i", 0.0009, 0, 0.3318], ["Cu", "4i", 0.3322, 0, 0.1064], ["Au", "2a", 0, 0, 0], ["Au", "4i", 0.3337, 0, 0.4303]], "relaxed_in": "r²SCAN", "starting_structure": "a calculated one from the Alexandria database"}, "values": {"filled_shells": {"Pd 4d": {"electrons_per_atom": 9.5, "centre_eV": -2.62, "lower_mark_eV": -5.2, "upper_mark_eV": -1.1}, "Cu 3d": {"electrons_per_atom": 9.8, "centre_eV": -2.38, "lower_mark_eV": -4.1, "upper_mark_eV": -1.3}, "Au 5d": {"electrons_per_atom": 9.7, "centre_eV": -4.7, "lower_mark_eV": -6.2, "upper_mark_eV": -2.0}}, "states_at_the_fermi_level_per_eV_per_atom": 0.32, "mean_states_per_eV_per_atom_in_ranges_from_the_fermi_level": {"−1.5 to 0 eV": 1.04, "−0.3 to 0 eV": 0.31, "0 to 0.3 eV": 0.31, "0 to 1.5 eV": 0.27}, "shares_at_the_fermi_level_percent": {"Pd 4d": 20, "Cu 3d": 16, "Au 5d": 10, "the rest": 53}, "states_at_the_fermi_level_per_eV_per_atom_of_its_element": {"Pd 4d": 0.29, "Cu 3d": 0.12, "Au 5d": 0.093}}, "ground_state": {"method": "r²SCAN", "program": "our DFT code", "energy_above_hull_meV_per_atom": 19, "magnetic_order": "none"}, "notes_on_the_results": {"notes": ["Within 1.5 eV of the Fermi level the density of states, per eV and atom and averaged over about 0.1 eV, is highest (2.51) at the lower end of that range. Within 1.5 eV of the Fermi level it is lowest (0.24) at +1.00 eV.", "The rest of the states lies in shells that aren't named, such as most elements' outer s, or in no orbital, as between the atoms. At the Fermi level it is so large that the named shells are a poor description. Most metals' empty p shells aren't projected on, so their neighbours' counts and shares take in part of that weight."]}, "run_times": {"this_property": ["Our DFT code, r²SCAN single point with density of states (9 atoms, 500 k-points, 2,916-point k-mesh for the density of states): 68 s on 16 vCPUs (Intel Xeon)."]}}